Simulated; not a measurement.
{"formula": "NbNi12Zn3", "space_group": "P4/mmm", "property": "magnetic moments under pressure", "method": {"name": "r²SCAN, from cells of slightly less and more volume with the shape and atoms relaxed, at 0 K", "program": "dft", "known_error": "In our tests of r²SCAN on three strongly magnetic metals, the net moment's fall with pressure was within 12% of the measured one in two of them, but three times too small in YFe₂, and in 29 crystals whose d ln m/d ln V was 1 or more, another meta-GGA found no magnetic order in half, and typically differed by a factor of two in the rest."}, "notes": ["The remaining notes are on the crystal's structure and ground state.", "r²SCAN can give a metal moments that are too large, or that the real one lacks, and can choose the wrong order."], "caution": "The crystal's structure or ground state is in some doubt; see the notes after the results.", "structure": {"cell": {"a": 3.576, "c": 14.098}, "sites": [["Nb", "1a", 0, 0, 0], ["Ni", "1c", 0.5, 0.5, 0], ["Ni", "1d", 0.5, 0.5, 0.5], ["Ni", "2h", 0.5, 0.5, 0.2532], ["Ni", "4i", 0, 0.5, 0.1292], ["Ni", "4i", 0, 0.5, 0.3766], ["Zn", "1b", 0, 0, 0.5], ["Zn", "2g", 0, 0, 0.2546]], "relaxed_in": "r²SCAN", "starting_structure": "a calculated one from the Alexandria database"}, "values": {"log_moment_slope_with_log_volume": 0.88, "hydrostatic_bulk_modulus_GPa": 201}, "ground_state": {"method": "r²SCAN", "program": "dft", "energy_above_hull_meV_per_atom": 14, "magnetic_order": "ferromagnetic", "kind_of_order_is_decided_in_this_method": false}, "notes_on_the_results": {"notes": ["With 2% less and more volume (steps of 0.02 in ln V), and the shape and atoms relaxed, in the same magnetic order, the pressure changes by +4.22 and −3.84 GPa, which is a bulk modulus of 201 GPa. Each 1% of volume changes a by 0.33% and c by 0.35%.", "The integral of the spin density's size, which is 0.32 μB per atom, changes by −1.75% when squeezed and by +1.77% when stretched, so d ln m/d ln V is 0.88. The net moment changes by −0.027 and +0.026 μB per formula unit.", "The remaining notes are on the crystal's structure and ground state.", "The magnetic order is undecided, since the lowest states are too close to rank with confidence."]}, "run_times": {"this_property": ["r²SCAN relaxation in a fixed cell, 7 runs (16 atoms, 484 k-points, spin-polarised): from 17 s (1 step) to 90 s (3 steps) on 16 vCPUs (Intel Xeon), summing to 5.2 min."]}}